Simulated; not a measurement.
{"subject": "A step of wet etching: the Si–N bond of SiF₃–N(SiH₃)₂, attacked in water by H₃PO₄, with 2 further water molecules", "context": "The cluster is a free molecule that stands for one site of silicon nitride, with no lattice to hold it. The etchant is met in hot phosphoric acid. Clusters and etchants are crossed systematically, so this needn't be a workable etch, and one step's rate isn't a film's etch rate.", "cluster_smiles": "F[Si:1](F)(F)[N:2]([SiH3])[SiH3]", "etchant_smiles": "[OH:3]P(O)(O)=O", "numbered_atoms": "1 is the centre, 2 leaves it, and 3 or an atom like it attacks. Protons on N, O, S and halogens are free to move, so the names are of the starting forms.", "total_charge": 0, "method": {"search": "A learned potential (OrbMol-v2), with a correction for the solvent that we fitted to DFT, searched at random for the complexes, intermediates and saddles, with protons passing directly or by way of the other molecules. It kept only paths on which the named etchant breaks the named bond, though a water may bind the centre too, and which leave the cluster's other bonds whole. So an attack by another of the molecules, on another bond or on a capping group may be faster. Most of that search ran on a quicker network that we taught to copy the potential, which then refined the lowest. All structures are closed shells, so no path by way of radicals, or of the solid's own electrons and holes, was searched.", "structures_and_vibrations": "B3LYP-D4 in PySCF, in a C-PCM continuum of water with SMD's radii (but at least 2 Å for metals), then converged the lowest candidates, followed each saddle downhill to both its ends by relaxations in short steps, and gave the vibrations, by differences of its forces. Its basis is def2-SVP on H to F, and def2-TZVP on heavier atoms without the main groups' f functions, with diffuse functions on N, chalcogens and halogens. Every structure, vibration and energy here is from DFT or beyond. ", "energies": "Final energies are single points by PySCF, in the def2-TZVPD basis with density fitting, in SMD's continuum of water at 25 °C, with SMD18's radii for Br and I and at least 2 Å for each metal. Elements past Kr have def2's scalar-relativistic core potentials, and there is no other relativity, no spin–orbit coupling and no counterpoise correction. The second continuum is C-PCM, with 1.2 times the van der Waals radii (1.32 Å for H, and at least 2.4 Å for metals) and no surface tensions. The values in a vacuum are on the same structures. There most ions with two or more negative charges don't bind their last electrons, which only the basis holds in. CCSD(T) is a composite estimate of its basis limit in a vacuum, with ωB97M-V's solvation energy added: Hartree–Fock in quadruple zeta, MP2's correlation extrapolated from triple and quadruple zeta (both by PySCF), and Psi4's DLPNO-CCSD(T) less its local MP2 in triple zeta, with its normal cut-offs, but for a tight one on pairs and looser ones on triples. The bases are jun-cc-pV(n+d)Z for H, B to F and Al to Cl, cc-pwCVnZ for the d block, and aug-cc-pwCVnZ less its highest diffuse shell for the heavier p block, with core potentials from Cu on. The d block's outer cores and the heavier p block's d shells are correlated, and other cores are frozen. On 14 small reactions of ours, the local approximation was 0.014 eV (0.6% of their mean size) from canonical CCSD(T) on average, and at most 0.04 eV (3%), and bound every complex a little too weakly.", "charges_and_bond_orders": "Charges, Wiberg's bond orders (both in intrinsic atomic orbitals) and frontier levels are ωB97M-V's in SMD. Atoms are numbered by their lines in that point's own structure, and angles are in degrees.", "free_energies": "A free energy adds to each method's energy the zero-point and thermal terms of a rigid rotor and harmonic oscillator, with Grimme's free-rotor entropy for soft modes, at 1 mol/L. Each state is the lowest arrangement that was found for it, with no symmetry number or entropy of conformers, so values are for one bond. Changes of conformer and of hydrogen bonds, the moves of protons away from an intermediate's centre or within the reactants' and products' complexes, and a metal's uptake of water are all taken to be fast.", "barriers_and_rates": "The barrier is the largest rise in free energy along the path, from the separate reactants, their complex, or any intermediate that is reached before that rise's top. B3LYP-D4, with estimated thermal terms, judges which minima off the path are so reached. But where such a minimum seemed deep enough to raise the barrier, and its way in lay within about 30 kJ/mol of that top, ωB97M-V at 25 °C settles it for all methods. Every method's barrier is along the path that is lowest by ωB97M-V, which needn't be its own lowest. Rates are Eyring's, with no tunnelling or recrossing. The continuum is that of pure water at 25 °C at every temperature, which is a rough stand-in for a hot or concentrated bath, and its own entropy is counted in the energy. Bringing molecules together costs a gas's entropy here, so a barrier from the separate reactants probably grows too fast with temperature, by roughly 15 kJ/mol in 100 K, and these rates give no reliable activation energy."}, "known_errors": "These calculations missed their check against measurements, in every method. On 31 measured rates of molecules in water, ωB97M-V's barriers are 13 kJ/mol (17%) off on average, which is over a hundredfold in rate. It orders 49 of 53 clearly different pairs of molecules' rates rightly, but its differences are about as far off as the measured ones are large. Against 19 etch rates of Si, Ge and their compounds, each taken as one site's barrier, it's 27 kJ/mol (30%) off, and orders only 16 of 21 clear pairs rightly, so it doesn't predict selectivities. Its 22 activation energies are 30 kJ/mol (51%) too low on average. No molecule tested an oxidation, fluoride's attack on Si, or any bond of Si or Ge but Si–O, and nothing tested HfO₂, ZrO₂, a low-k film or any III–V compound but AlN. For Si–N bonds, ωB97M-V's barriers are 38 kJ/mol (40%) too low on average against six etch rates of silicon nitride, and they wrongly make it faster than silica in dilute HF. In our own tests, three new searches in place of the one, with an earlier and less thorough way of following them up, moved 102 barriers by 4 kJ/mol (6%) on average, 13 of them by over 10, and by at most 26. Converging and vibrating the structures again in a triple-zeta basis on every atom moved 21 smaller cases' barriers by 1.2 kJ/mol (1.4%) on average, and by at most 4. The forces leave out the grid's response. Adding it, on a finer grid, moved 34 structures' free energies by 0.3 kJ/mol on average (0.4% of a typical barrier), and by at most 3.", "separate_reactants": {"about": "The zero of every level is the cluster alone at 1 mol/L, and the etchant together with its waters at 1 mol/L, each in the continuum. The etchant's waters are arranged as in a further search, for forms with fewer hydrogen bonds, whose softer vibrations lower the free energy. ", "cluster": {"centre": "Si2", "centre's_charge": 2.08, "centre's_neighbours": [{"atoms": "Si2–N5", "group": "N(Si)(Si), which leaves", "length_ang": 1.675, "bond_order": 0.83, "charge": -1.36, "hydrogen_bonds_accepted": 0}, {"atoms": "Si2–F1", "group": "F", "length_ang": 1.591, "bond_order": 0.66, "charge": -0.56, "hydrogen_bonds_accepted": 0, "angle_from_the_leaving_atom": 114}, {"atoms": "Si2–F3", "group": "F", "length_ang": 1.592, "bond_order": 0.65, "charge": -0.56, "hydrogen_bonds_accepted": 0, "angle_from_the_leaving_atom": 110}, {"atoms": "Si2–F4", "group": "F", "length_ang": 1.592, "bond_order": 0.66, "charge": -0.56, "hydrogen_bonds_accepted": 0, "angle_from_the_leaving_atom": 114}], "highest_filled_eV": -10.519, "lowest_empty_eV": 0.73}, "etchant_with_its_waters": {"molecules": "H₃PO₄ + 2 H₂O", "highest_filled_eV": -11.094}}, "mechanism": "associative: the centre takes a new group, and the bond breaks afterwards", "lowest_path_found": [{"point": "the reactants' complex", "molecules": "Si₃H₆NF₃ + H₃PO₄ + 2 H₂O", "free_energy_at_25_C_kJ_per_mol": {"ωB97M-V": 28.2, "PBE0-D3(BJ)": 30.1, "r²SCAN-D4": 27.2, "LC-ωPBE-D3(BJ)": 28.8, "ωB97M-V in C-PCM": 35.9}, "energy_without_thermal_terms_by_ωB97M-V_kJ_per_mol": -38.4, "centre": "Si2", "centre's_charge": 2.06, "centre's_neighbours": [{"atoms": "Si2–N5", "group": "N(Si)(Si), which leaves", "length_ang": 1.677, "bond_order": 0.83, "charge": -1.35, "hydrogen_bonds_accepted": 0}, {"atoms": "Si2–F1", "group": "F", "length_ang": 1.588, "bond_order": 0.66, "charge": -0.56, "hydrogen_bonds_accepted": 0, "angle_from_the_leaving_atom": 115}, {"atoms": "Si2–F3", "group": "F", "length_ang": 1.597, "bond_order": 0.65, "charge": -0.57, "hydrogen_bonds_accepted": 0, "angle_from_the_leaving_atom": 113}, {"atoms": "Si2–F4", "group": "F", "length_ang": 1.591, "bond_order": 0.65, "charge": -0.56, "hydrogen_bonds_accepted": 0, "angle_from_the_leaving_atom": 112}]}, {"point": "saddle 1", "what": "Between the two ends of its descents, Si2–O14 forms.", "unstable_mode_per_cm": "127i", "that_mode_mostly_changes": ["Si2–O14"], "free_energy_at_25_C_kJ_per_mol": {"ωB97M-V": 41.4, "PBE0-D3(BJ)": 46.3, "r²SCAN-D4": 43.8, "LC-ωPBE-D3(BJ)": 45.3, "ωB97M-V in C-PCM": 42.7}, "energy_without_thermal_terms_by_ωB97M-V_kJ_per_mol": -26.7, "centre": "Si2", "centre's_charge": 2.03, "centre's_neighbours": [{"atoms": "Si2–N5", "group": "N(Si)(Si), which leaves", "length_ang": 1.681, "bond_order": 0.83, "charge": -1.34, "hydrogen_bonds_accepted": 0}, {"atoms": "Si2–F1", "group": "F", "length_ang": 1.608, "bond_order": 0.62, "charge": -0.55, "hydrogen_bonds_accepted": 1, "angle_from_the_leaving_atom": 118}, {"atoms": "Si2–F3", "group": "F", "length_ang": 1.613, "bond_order": 0.62, "charge": -0.58, "hydrogen_bonds_accepted": 0, "angle_from_the_leaving_atom": 106}, {"atoms": "Si2–F4", "group": "F", "length_ang": 1.59, "bond_order": 0.66, "charge": -0.56, "hydrogen_bonds_accepted": 0, "angle_from_the_leaving_atom": 118}, {"atoms": "Si2–O14", "group": "OH₂", "length_ang": 2.56, "bond_order": 0.12, "charge": -0.75, "hydrogen_bonds_accepted": 0, "angle_from_the_leaving_atom": 80}]}, {"point": "intermediate 1", "what": "an adduct", "molecules": "Si₃H₈NOF₃ + H₃PO₄ + H₂O", "free_energy_at_25_C_kJ_per_mol": {"ωB97M-V": 30.2, "PBE0-D3(BJ)": 29.0, "r²SCAN-D4": 24.3, "LC-ωPBE-D3(BJ)": 26.3, "ωB97M-V in C-PCM": 36.8}, "energy_without_thermal_terms_by_ωB97M-V_kJ_per_mol": -43.6, "centre": "Si2", "centre's_charge": 1.98, "centre's_neighbours": [{"atoms": "Si2–N5", "group": "N(Si)(Si), which leaves", "length_ang": 1.723, "bond_order": 0.76, "charge": -1.33, "hydrogen_bonds_accepted": 0}, {"atoms": "Si2–F1", "group": "F", "length_ang": 1.713, "bond_order": 0.47, "charge": -0.59, "hydrogen_bonds_accepted": 1, "angle_from_the_leaving_atom": 93}, {"atoms": "Si2–F3", "group": "F", "length_ang": 1.628, "bond_order": 0.62, "charge": -0.59, "hydrogen_bonds_accepted": 0, "angle_from_the_leaving_atom": 121}, {"atoms": "Si2–F4", "group": "F", "length_ang": 1.683, "bond_order": 0.52, "charge": -0.62, "hydrogen_bonds_accepted": 0, "angle_from_the_leaving_atom": 95}, {"atoms": "Si2–O14", "group": "OH₂", "length_ang": 1.749, "bond_order": 0.54, "charge": -0.7, "hydrogen_bonds_accepted": 0, "angle_from_the_leaving_atom": 122}]}, {"point": "saddle 2", "what": "Between the two ends of its descents, H21 moves from O14 to O8.", "unstable_mode_per_cm": "492i", "that_mode_mostly_changes": ["O14–H21", "O8–H21"], "free_energy_at_25_C_kJ_per_mol": {"ωB97M-V": 25.0, "PBE0-D3(BJ)": 22.0, "r²SCAN-D4": 16.2, "LC-ωPBE-D3(BJ)": 19.9, "ωB97M-V in C-PCM": 29.8}, "energy_without_thermal_terms_by_ωB97M-V_kJ_per_mol": -41.7, "note": "By ωB97M-V, with the thermal terms, it lies under a neighbouring minimum, and so is no barrier from that side.", "centre": "Si2", "centre's_charge": 1.97, "centre's_neighbours": [{"atoms": "Si2–N5", "group": "N(Si)(Si), which leaves", "length_ang": 1.729, "bond_order": 0.75, "charge": -1.33, "hydrogen_bonds_accepted": 0}, {"atoms": "Si2–F1", "group": "F", "length_ang": 1.729, "bond_order": 0.46, "charge": -0.59, "hydrogen_bonds_accepted": 1, "angle_from_the_leaving_atom": 92}, {"atoms": "Si2–F3", "group": "F", "length_ang": 1.631, "bond_order": 0.61, "charge": -0.59, "hydrogen_bonds_accepted": 0, "angle_from_the_leaving_atom": 121}, {"atoms": "Si2–F4", "group": "F", "length_ang": 1.691, "bond_order": 0.51, "charge": -0.62, "hydrogen_bonds_accepted": 0, "angle_from_the_leaving_atom": 94}, {"atoms": "Si2–O14", "group": "OH", "length_ang": 1.72, "bond_order": 0.59, "charge": -0.76, "hydrogen_bonds_accepted": 1, "angle_from_the_leaving_atom": 122}], "other_changing_bonds": [{"atoms": "O8–H21", "length_ang": 1.192, "bond_order": 0.43}, {"atoms": "O14–H21", "length_ang": 1.212, "bond_order": 0.39}]}, {"point": "intermediate 2", "what": "an adduct", "molecules": "Si₃H₇NOF₃⁻ + H₄PO₄⁺ + H₂O", "free_energy_at_25_C_kJ_per_mol": {"ωB97M-V": 28.0, "PBE0-D3(BJ)": 26.2, "r²SCAN-D4": 21.2, "LC-ωPBE-D3(BJ)": 24.0, "ωB97M-V in C-PCM": 32.7}, "energy_without_thermal_terms_by_ωB97M-V_kJ_per_mol": -44.5, "centre": "Si2", "centre's_charge": 1.96, "centre's_neighbours": [{"atoms": "Si2–N5", "group": "N(Si)(Si), which leaves", "length_ang": 1.735, "bond_order": 0.73, "charge": -1.33, "hydrogen_bonds_accepted": 0}, {"atoms": "Si2–F1", "group": "F", "length_ang": 1.747, "bond_order": 0.44, "charge": -0.59, "hydrogen_bonds_accepted": 1, "angle_from_the_leaving_atom": 92}, {"atoms": "Si2–F3", "group": "F", "length_ang": 1.634, "bond_order": 0.6, "charge": -0.59, "hydrogen_bonds_accepted": 0, "angle_from_the_leaving_atom": 120}, {"atoms": "Si2–F4", "group": "F", "length_ang": 1.7, "bond_order": 0.5, "charge": -0.62, "hydrogen_bonds_accepted": 0, "angle_from_the_leaving_atom": 93}, {"atoms": "Si2–O14", "group": "OH", "length_ang": 1.695, "bond_order": 0.64, "charge": -0.82, "hydrogen_bonds_accepted": 1, "angle_from_the_leaving_atom": 123}]}, {"point": "saddle 3", "what": "Between the two ends of its descents, H21 moves from O12 to N5 and H23 moves from O14 to O11.", "unstable_mode_per_cm": "767i", "that_mode_mostly_changes": ["N5–H21", "O12–H21"], "free_energy_at_25_C_kJ_per_mol": {"ωB97M-V": 38.3, "PBE0-D3(BJ)": 31.5, "r²SCAN-D4": 24.1, "LC-ωPBE-D3(BJ)": 31.2, "ωB97M-V in C-PCM": 37.8}, "energy_without_thermal_terms_by_ωB97M-V_kJ_per_mol": -30.5, "centre": "Si2", "centre's_charge": 1.97, "centre's_neighbours": [{"atoms": "Si2–N5", "group": "N(Si)(Si), which leaves", "length_ang": 1.795, "bond_order": 0.62, "charge": -1.26, "hydrogen_bonds_accepted": 1}, {"atoms": "Si2–F1", "group": "F", "length_ang": 1.691, "bond_order": 0.51, "charge": -0.62, "hydrogen_bonds_accepted": 0, "angle_from_the_leaving_atom": 92}, {"atoms": "Si2–F3", "group": "F", "length_ang": 1.629, "bond_order": 0.62, "charge": -0.58, "hydrogen_bonds_accepted": 0, "angle_from_the_leaving_atom": 120}, {"atoms": "Si2–F4", "group": "F", "length_ang": 1.714, "bond_order": 0.47, "charge": -0.61, "hydrogen_bonds_accepted": 1, "angle_from_the_leaving_atom": 89}, {"atoms": "Si2–O13", "group": "OH", "length_ang": 1.679, "bond_order": 0.68, "charge": -0.84, "hydrogen_bonds_accepted": 1, "angle_from_the_leaving_atom": 117}], "other_changing_bonds": [{"atoms": "N5–H21", "length_ang": 1.383, "bond_order": 0.33}, {"atoms": "O11–H23", "length_ang": 1.051, "bond_order": 0.61}, {"atoms": "O12–H21", "length_ang": 1.149, "bond_order": 0.48}, {"atoms": "O14–H23", "length_ang": 1.461, "bond_order": 0.22}]}, {"point": "intermediate 3", "what": "an adduct", "molecules": "Si₃H₈NOF₃ + H₃PO₄ + H₂O", "free_energy_at_25_C_kJ_per_mol": {"ωB97M-V": 17.6, "PBE0-D3(BJ)": 17.4, "r²SCAN-D4": 14.5, "LC-ωPBE-D3(BJ)": 14.6, "ωB97M-V in C-PCM": 19.5}, "energy_without_thermal_terms_by_ωB97M-V_kJ_per_mol": -61.1, "centre": "Si2", "centre's_charge": 2.0, "centre's_neighbours": [{"atoms": "Si2–N5", "group": "NH(Si)(Si), which leaves", "length_ang": 1.954, "bond_order": 0.46, "charge": -1.11, "hydrogen_bonds_accepted": 0}, {"atoms": "Si2–F1", "group": "F", "length_ang": 1.665, "bond_order": 0.57, "charge": -0.62, "hydrogen_bonds_accepted": 0, "angle_from_the_leaving_atom": 177}, {"atoms": "Si2–F3", "group": "F", "length_ang": 1.64, "bond_order": 0.57, "charge": -0.57, "hydrogen_bonds_accepted": 1, "angle_from_the_leaving_atom": 87}, {"atoms": "Si2–F4", "group": "F", "length_ang": 1.629, "bond_order": 0.6, "charge": -0.58, "hydrogen_bonds_accepted": 0, "angle_from_the_leaving_atom": 87}, {"atoms": "Si2–O13", "group": "OH", "length_ang": 1.658, "bond_order": 0.71, "charge": -0.86, "hydrogen_bonds_accepted": 1, "angle_from_the_leaving_atom": 89}]}, {"point": "saddle 4", "what": "Between the two ends of its descents, Si2–O12 forms.", "unstable_mode_per_cm": "65i", "that_mode_mostly_changes": ["Si2–O12"], "free_energy_at_25_C_kJ_per_mol": {"ωB97M-V": 40.4, "PBE0-D3(BJ)": 45.7, "r²SCAN-D4": 38.4, "LC-ωPBE-D3(BJ)": 41.1, "ωB97M-V in C-PCM": 41.6}, "energy_without_thermal_terms_by_ωB97M-V_kJ_per_mol": -43.6, "centre": "Si2", "centre's_charge": 1.97, "centre's_neighbours": [{"atoms": "Si2–N5", "group": "NH(Si)(Si), which leaves", "length_ang": 1.915, "bond_order": 0.51, "charge": -1.1, "hydrogen_bonds_accepted": 0}, {"atoms": "Si2–F1", "group": "F", "length_ang": 1.679, "bond_order": 0.51, "charge": -0.59, "hydrogen_bonds_accepted": 1, "angle_from_the_leaving_atom": 86}, {"atoms": "Si2–F3", "group": "F", "length_ang": 1.67, "bond_order": 0.53, "charge": -0.6, "hydrogen_bonds_accepted": 0, "angle_from_the_leaving_atom": 87}, {"atoms": "Si2–F4", "group": "F", "length_ang": 1.621, "bond_order": 0.6, "charge": -0.59, "hydrogen_bonds_accepted": 0, "angle_from_the_leaving_atom": 102}, {"atoms": "Si2–O12", "group": "O(P)", "length_ang": 2.738, "bond_order": 0.08, "charge": -1.04, "hydrogen_bonds_accepted": 1, "angle_from_the_leaving_atom": 69}, {"atoms": "Si2–O13", "group": "OH", "length_ang": 1.685, "bond_order": 0.69, "charge": -0.85, "hydrogen_bonds_accepted": 1, "angle_from_the_leaving_atom": 150}]}, {"point": "intermediate 4", "what": "an adduct", "molecules": "Si₃H₁₁PNO₅F₃ + H₂O", "free_energy_at_25_C_kJ_per_mol": {"ωB97M-V": 3.3, "PBE0-D3(BJ)": 9.5, "r²SCAN-D4": 0.9, "LC-ωPBE-D3(BJ)": -2.8, "ωB97M-V in C-PCM": 4.7}, "energy_without_thermal_terms_by_ωB97M-V_kJ_per_mol": -73.3, "centre": "Si2", "centre's_charge": 1.92, "centre's_neighbours": [{"atoms": "Si2–N5", "group": "NH(Si)(Si), which leaves", "length_ang": 1.996, "bond_order": 0.41, "charge": -1.09, "hydrogen_bonds_accepted": 0}, {"atoms": "Si2–F1", "group": "F", "length_ang": 1.691, "bond_order": 0.53, "charge": -0.63, "hydrogen_bonds_accepted": 0, "angle_from_the_leaving_atom": 177}, {"atoms": "Si2–F3", "group": "F", "length_ang": 1.684, "bond_order": 0.51, "charge": -0.61, "hydrogen_bonds_accepted": 0, "angle_from_the_leaving_atom": 87}, {"atoms": "Si2–F4", "group": "F", "length_ang": 1.675, "bond_order": 0.53, "charge": -0.63, "hydrogen_bonds_accepted": 0, "angle_from_the_leaving_atom": 89}, {"atoms": "Si2–O12", "group": "O(P)", "length_ang": 1.827, "bond_order": 0.45, "charge": -0.96, "hydrogen_bonds_accepted": 0, "angle_from_the_leaving_atom": 87}, {"atoms": "Si2–O14", "group": "OH", "length_ang": 1.767, "bond_order": 0.54, "charge": -0.85, "hydrogen_bonds_accepted": 1, "angle_from_the_leaving_atom": 89}], "imaginary_modes_counted_as_real_per_cm": ["6i"]}, {"point": "saddle 5", "what": "Between the two ends of its descents, H26 moves from O10 to O14.", "unstable_mode_per_cm": "234i", "that_mode_mostly_changes": ["O14–H26", "O10–H26"], "free_energy_at_25_C_kJ_per_mol": {"ωB97M-V": 3.6, "PBE0-D3(BJ)": 8.9, "r²SCAN-D4": 0.0, "LC-ωPBE-D3(BJ)": -3.3, "ωB97M-V in C-PCM": 5.1}, "energy_without_thermal_terms_by_ωB97M-V_kJ_per_mol": -72.8, "centre": "Si2", "centre's_charge": 1.92, "centre's_neighbours": [{"atoms": "Si2–N5", "group": "NH(Si)(Si), which leaves", "length_ang": 1.994, "bond_order": 0.42, "charge": -1.09, "hydrogen_bonds_accepted": 0}, {"atoms": "Si2–F1", "group": "F", "length_ang": 1.687, "bond_order": 0.53, "charge": -0.63, "hydrogen_bonds_accepted": 0, "angle_from_the_leaving_atom": 177}, {"atoms": "Si2–F3", "group": "F", "length_ang": 1.682, "bond_order": 0.52, "charge": -0.61, "hydrogen_bonds_accepted": 0, "angle_from_the_leaving_atom": 87}, {"atoms": "Si2–F4", "group": "F", "length_ang": 1.675, "bond_order": 0.53, "charge": -0.63, "hydrogen_bonds_accepted": 0, "angle_from_the_leaving_atom": 89}, {"atoms": "Si2–O12", "group": "O(P)", "length_ang": 1.821, "bond_order": 0.45, "charge": -0.96, "hydrogen_bonds_accepted": 0, "angle_from_the_leaving_atom": 87}, {"atoms": "Si2–O14", "group": "OH", "length_ang": 1.779, "bond_order": 0.53, "charge": -0.83, "hydrogen_bonds_accepted": 1, "angle_from_the_leaving_atom": 88}], "other_changing_bonds": [{"atoms": "O10–H26", "length_ang": 1.107, "bond_order": 0.53}, {"atoms": "O14–H26", "length_ang": 1.354, "bond_order": 0.29}]}, {"point": "intermediate 5", "what": "an adduct", "molecules": "Si₃H₁₁PNO₅F₃ + H₂O", "free_energy_at_25_C_kJ_per_mol": {"ωB97M-V": -4.6, "PBE0-D3(BJ)": 6.9, "r²SCAN-D4": -2.0, "LC-ωPBE-D3(BJ)": -6.0, "ωB97M-V in C-PCM": 3.8}, "energy_without_thermal_terms_by_ωB97M-V_kJ_per_mol": -93.4, "centre": "Si2", "centre's_charge": 1.92, "centre's_neighbours": [{"atoms": "Si2–N5", "group": "NH(Si)(Si), which leaves", "length_ang": 1.952, "bond_order": 0.46, "charge": -1.08, "hydrogen_bonds_accepted": 0}, {"atoms": "Si2–F1", "group": "F", "length_ang": 1.68, "bond_order": 0.52, "charge": -0.63, "hydrogen_bonds_accepted": 0, "angle_from_the_leaving_atom": 89}, {"atoms": "Si2–F3", "group": "F", "length_ang": 1.676, "bond_order": 0.51, "charge": -0.62, "hydrogen_bonds_accepted": 0, "angle_from_the_leaving_atom": 90}, {"atoms": "Si2–F4", "group": "F", "length_ang": 1.678, "bond_order": 0.52, "charge": -0.62, "hydrogen_bonds_accepted": 0, "angle_from_the_leaving_atom": 92}, {"atoms": "Si2–O8", "group": "O(P)", "length_ang": 1.758, "bond_order": 0.52, "charge": -0.98, "hydrogen_bonds_accepted": 0, "angle_from_the_leaving_atom": 92}, {"atoms": "Si2–O14", "group": "OH₂", "length_ang": 1.865, "bond_order": 0.43, "charge": -0.67, "hydrogen_bonds_accepted": 0, "angle_from_the_leaving_atom": 179}]}, {"point": "saddle 6", "what": "Between the two ends of its descents, Si2–N5 breaks and H26 moves from O13 to O14.", "unstable_mode_per_cm": "55i", "that_mode_mostly_changes": ["Si2–N5"], "free_energy_at_25_C_kJ_per_mol": {"ωB97M-V": 19.7, "PBE0-D3(BJ)": 25.6, "r²SCAN-D4": 14.2, "LC-ωPBE-D3(BJ)": 21.2, "ωB97M-V in C-PCM": 31.0}, "energy_without_thermal_terms_by_ωB97M-V_kJ_per_mol": -58.0, "centre": "Si2", "centre's_charge": 1.99, "centre's_neighbours": [{"atoms": "Si2–N5", "group": "NH(Si)(Si), which leaves", "length_ang": 2.918, "bond_order": 0.07, "charge": -1.16, "hydrogen_bonds_accepted": 0}, {"atoms": "Si2–F1", "group": "F", "length_ang": 1.644, "bond_order": 0.57, "charge": -0.6, "hydrogen_bonds_accepted": 0, "angle_from_the_leaving_atom": 75}, {"atoms": "Si2–F3", "group": "F", "length_ang": 1.666, "bond_order": 0.55, "charge": -0.6, "hydrogen_bonds_accepted": 1, "angle_from_the_leaving_atom": 73}, {"atoms": "Si2–F4", "group": "F", "length_ang": 1.664, "bond_order": 0.56, "charge": -0.61, "hydrogen_bonds_accepted": 0, "angle_from_the_leaving_atom": 85}, {"atoms": "Si2–O12", "group": "O(P)", "length_ang": 1.759, "bond_order": 0.53, "charge": -0.97, "hydrogen_bonds_accepted": 0, "angle_from_the_leaving_atom": 83}, {"atoms": "Si2–O13", "group": "OH", "length_ang": 1.68, "bond_order": 0.65, "charge": -0.85, "hydrogen_bonds_accepted": 1, "angle_from_the_leaving_atom": 177}], "other_changing_bonds": [{"atoms": "O13–H26", "length_ang": 1.509, "bond_order": 0.19}, {"atoms": "O14–H26", "length_ang": 1.036, "bond_order": 0.63}], "other_imaginary_modes_counted_as_real_per_cm": ["4i"]}, {"point": "the products' complex", "molecules": "SiH₃PO₅F₃⁻ + Si₂H₈N⁺ + H₂O", "free_energy_at_25_C_kJ_per_mol": {"ωB97M-V": -15.4, "PBE0-D3(BJ)": -11.9, "r²SCAN-D4": -19.1, "LC-ωPBE-D3(BJ)": -16.6, "ωB97M-V in C-PCM": -14.3}, "energy_without_thermal_terms_by_ωB97M-V_kJ_per_mol": -93.4, "centre": "Si2", "centre's_charge": 2.01, "centre's_neighbours": [{"atoms": "Si2–N5", "group": "NH₂(Si)(Si), which leaves", "length_ang": 3.578, "bond_order": 0, "charge": -0.96, "hydrogen_bonds_accepted": 0}, {"atoms": "Si2–F1", "group": "F", "length_ang": 1.695, "bond_order": 0.5, "charge": -0.63, "hydrogen_bonds_accepted": 0}, {"atoms": "Si2–F3", "group": "F", "length_ang": 1.642, "bond_order": 0.59, "charge": -0.59, "hydrogen_bonds_accepted": 0}, {"atoms": "Si2–F4", "group": "F", "length_ang": 1.679, "bond_order": 0.53, "charge": -0.64, "hydrogen_bonds_accepted": 0}, {"atoms": "Si2–O12", "group": "O(P)", "length_ang": 1.693, "bond_order": 0.6, "charge": -0.97, "hydrogen_bonds_accepted": 0}, {"atoms": "Si2–O14", "group": "OH", "length_ang": 1.668, "bond_order": 0.7, "charge": -0.88, "hydrogen_bonds_accepted": 1}]}], "barrier": {"at_25_C_kJ_per_mol": {"ωB97M-V": 41.4, "PBE0-D3(BJ)": 46.3, "r²SCAN-D4": 43.8, "LC-ωPBE-D3(BJ)": 45.3, "ωB97M-V in C-PCM": 42.7}, "range_over_the_methods_kJ_per_mol": 4.9, "that_range_as_percent_of_ωB97M-V's_barrier": 12, "by_ωB97M-V_it_runs": "from the separate reactants to saddle 1", "its_parts_by_ωB97M-V_kJ_per_mol": {"energy_in_a_vacuum": -70.2, "the_continuum": 43.5, "zero_point_energy": 8.3, "thermal_enthalpy": -1.2, "minus_T_times_entropy": 60.9}, "the_same_rise_by_the_structures'_B3LYP-D4_kJ_per_mol": 44.5}, "rates": [{"celsius": 25, "barrier_by_ωB97M-V_kJ_per_mol": 41.4, "log10_of_the_rate_per_second_with_1_mol_per_L_of_etchant": {"ωB97M-V": 5.5, "PBE0-D3(BJ)": 4.7, "r²SCAN-D4": 5.1, "LC-ωPBE-D3(BJ)": 4.9, "ωB97M-V in C-PCM": 5.3}, "log10_of_the_dilute_rate_constant_from_the_separate_reactants_by_ωB97M-V_L_per_mol_s": 5.5}, {"celsius": 80, "barrier_by_ωB97M-V_kJ_per_mol": 53.8, "log10_of_the_rate_per_second_with_1_mol_per_L_of_etchant": {"ωB97M-V": 4.9, "PBE0-D3(BJ)": 4.1, "r²SCAN-D4": 4.7, "LC-ωPBE-D3(BJ)": 4.5, "ωB97M-V in C-PCM": 4.7}}, {"celsius": 160, "barrier_by_ωB97M-V_kJ_per_mol": 73.0, "log10_of_the_rate_per_second_with_1_mol_per_L_of_etchant": {"ωB97M-V": 4.1, "PBE0-D3(BJ)": 3.5, "r²SCAN-D4": 4.4, "LC-ωPBE-D3(BJ)": 4.1, "ωB97M-V in C-PCM": 4.0}}], "another_path": {"mechanism": "associative: the centre takes a new group, and the bond breaks afterwards", "points": ["the reactants' complex", {"point": "saddle 7", "what": "Between the two ends of its descents, Si2–O12 forms.", "unstable_mode_per_cm": "74i", "that_mode_mostly_changes": ["Si2–O12"], "free_energy_at_25_C_kJ_per_mol": {"ωB97M-V": 32.1, "PBE0-D3(BJ)": 36.2, "r²SCAN-D4": 32.7, "LC-ωPBE-D3(BJ)": 35.2, "ωB97M-V in C-PCM": 34.9}, "energy_without_thermal_terms_by_ωB97M-V_kJ_per_mol": -38.4, "centre": "Si2", "centre's_charge": 2.02, "centre's_neighbours": [{"atoms": "Si2–N5", "group": "N(Si)(Si), which leaves", "length_ang": 1.688, "bond_order": 0.81, "charge": -1.35, "hydrogen_bonds_accepted": 0}, {"atoms": "Si2–F1", "group": "F", "length_ang": 1.599, "bond_order": 0.64, "charge": -0.57, "hydrogen_bonds_accepted": 0, "angle_from_the_leaving_atom": 120}, {"atoms": "Si2–F3", "group": "F", "length_ang": 1.594, "bond_order": 0.65, "charge": -0.57, "hydrogen_bonds_accepted": 0, "angle_from_the_leaving_atom": 118}, {"atoms": "Si2–F4", "group": "F", "length_ang": 1.624, "bond_order": 0.6, "charge": -0.59, "hydrogen_bonds_accepted": 0, "angle_from_the_leaving_atom": 104}, {"atoms": "Si2–O12", "group": "O(P)", "length_ang": 2.447, "bond_order": 0.15, "charge": -1.0, "hydrogen_bonds_accepted": 0, "angle_from_the_leaving_atom": 82}]}, {"point": "intermediate 6", "what": "an adduct", "molecules": "Si₃H₈PNO₄F₃⁻ + H₃O⁺ + H₂O", "free_energy_at_25_C_kJ_per_mol": {"ωB97M-V": 18.2, "PBE0-D3(BJ)": 18.8, "r²SCAN-D4": 13.6, "LC-ωPBE-D3(BJ)": 15.9, "ωB97M-V in C-PCM": 27.1}, "energy_without_thermal_terms_by_ωB97M-V_kJ_per_mol": -57.2, "centre": "Si2", "centre's_charge": 1.96, "centre's_neighbours": [{"atoms": "Si2–N5", "group": "N(Si)(Si), which leaves", "length_ang": 1.727, "bond_order": 0.75, "charge": -1.33, "hydrogen_bonds_accepted": 0}, {"atoms": "Si2–F1", "group": "F", "length_ang": 1.72, "bond_order": 0.48, "charge": -0.61, "hydrogen_bonds_accepted": 1, "angle_from_the_leaving_atom": 92}, {"atoms": "Si2–F3", "group": "F", "length_ang": 1.631, "bond_order": 0.62, "charge": -0.59, "hydrogen_bonds_accepted": 0, "angle_from_the_leaving_atom": 124}, {"atoms": "Si2–F4", "group": "F", "length_ang": 1.716, "bond_order": 0.47, "charge": -0.59, "hydrogen_bonds_accepted": 1, "angle_from_the_leaving_atom": 93}, {"atoms": "Si2–O12", "group": "O(P)", "length_ang": 1.705, "bond_order": 0.59, "charge": -0.96, "hydrogen_bonds_accepted": 0, "angle_from_the_leaving_atom": 120}]}, {"point": "saddle 8", "what": "Between the two ends of its descents, H24 moves from O13 to N5 and H25 moves from O11 to O13.", "unstable_mode_per_cm": "1020i", "that_mode_mostly_changes": ["N5–H24", "O13–H24"], "free_energy_at_25_C_kJ_per_mol": {"ωB97M-V": 46.6, "PBE0-D3(BJ)": 40.6, "r²SCAN-D4": 33.7, "LC-ωPBE-D3(BJ)": 40.1, "ωB97M-V in C-PCM": 51.9}, "energy_without_thermal_terms_by_ωB97M-V_kJ_per_mol": -24.9, "centre": "Si2", "centre's_charge": 1.97, "centre's_neighbours": [{"atoms": "Si2–N5", "group": "N(Si)(Si), which leaves", "length_ang": 1.804, "bond_order": 0.62, "charge": -1.23, "hydrogen_bonds_accepted": 1}, {"atoms": "Si2–F1", "group": "F", "length_ang": 1.713, "bond_order": 0.48, "charge": -0.61, "hydrogen_bonds_accepted": 1, "angle_from_the_leaving_atom": 88}, {"atoms": "Si2–F3", "group": "F", "length_ang": 1.627, "bond_order": 0.62, "charge": -0.58, "hydrogen_bonds_accepted": 0, "angle_from_the_leaving_atom": 123}, {"atoms": "Si2–F4", "group": "F", "length_ang": 1.679, "bond_order": 0.52, "charge": -0.61, "hydrogen_bonds_accepted": 0, "angle_from_the_leaving_atom": 92}, {"atoms": "Si2–O12", "group": "O(P)", "length_ang": 1.676, "bond_order": 0.64, "charge": -0.96, "hydrogen_bonds_accepted": 0, "angle_from_the_leaving_atom": 118}], "other_changing_bonds": [{"atoms": "N5–H24", "length_ang": 1.328, "bond_order": 0.39}, {"atoms": "O11–H25", "length_ang": 1.568, "bond_order": 0.16}, {"atoms": "O13–H24", "length_ang": 1.209, "bond_order": 0.43}]}, {"point": "intermediate 7", "what": "an adduct", "molecules": "Si₃H₉PNO₄F₃ + 2 H₂O", "free_energy_at_25_C_kJ_per_mol": {"ωB97M-V": 13.2, "PBE0-D3(BJ)": 13.8, "r²SCAN-D4": 12.3, "LC-ωPBE-D3(BJ)": 8.4, "ωB97M-V in C-PCM": 24.7}, "energy_without_thermal_terms_by_ωB97M-V_kJ_per_mol": -68.6, "centre": "Si2", "centre's_charge": 2.02, "centre's_neighbours": [{"atoms": "Si2–N5", "group": "NH(Si)(Si), which leaves", "length_ang": 1.982, "bond_order": 0.44, "charge": -1.1, "hydrogen_bonds_accepted": 0}, {"atoms": "Si2–F1", "group": "F", "length_ang": 1.62, "bond_order": 0.62, "charge": -0.58, "hydrogen_bonds_accepted": 0, "angle_from_the_leaving_atom": 87}, {"atoms": "Si2–F3", "group": "F", "length_ang": 1.654, "bond_order": 0.58, "charge": -0.61, "hydrogen_bonds_accepted": 0, "angle_from_the_leaving_atom": 179}, {"atoms": "Si2–F4", "group": "F", "length_ang": 1.624, "bond_order": 0.6, "charge": -0.57, "hydrogen_bonds_accepted": 0, "angle_from_the_leaving_atom": 87}, {"atoms": "Si2–O12", "group": "O(P)", "length_ang": 1.658, "bond_order": 0.64, "charge": -0.98, "hydrogen_bonds_accepted": 0, "angle_from_the_leaving_atom": 86}]}, {"point": "saddle 9", "what": "Between the two ends of its descents, Si2–N5 breaks.", "unstable_mode_per_cm": "154i", "that_mode_mostly_changes": ["Si2–N5"], "free_energy_at_25_C_kJ_per_mol": {"ωB97M-V": 29.0, "PBE0-D3(BJ)": 29.9, "r²SCAN-D4": 25.1, "LC-ωPBE-D3(BJ)": 31.5, "ωB97M-V in C-PCM": 35.2}, "energy_without_thermal_terms_by_ωB97M-V_kJ_per_mol": -45.6, "centre": "Si2", "centre's_charge": 2.08, "centre's_neighbours": [{"atoms": "Si2–N5", "group": "NH(Si)(Si), which leaves", "length_ang": 2.473, "bond_order": 0.2, "charge": -1.15, "hydrogen_bonds_accepted": 0}, {"atoms": "Si2–F1", "group": "F", "length_ang": 1.595, "bond_order": 0.65, "charge": -0.55, "hydrogen_bonds_accepted": 0, "angle_from_the_leaving_atom": 79}, {"atoms": "Si2–F3", "group": "F", "length_ang": 1.591, "bond_order": 0.65, "charge": -0.56, "hydrogen_bonds_accepted": 0, "angle_from_the_leaving_atom": 80}, {"atoms": "Si2–F4", "group": "F", "length_ang": 1.615, "bond_order": 0.62, "charge": -0.59, "hydrogen_bonds_accepted": 0, "angle_from_the_leaving_atom": 177}, {"atoms": "Si2–O12", "group": "O(P)", "length_ang": 1.612, "bond_order": 0.71, "charge": -0.98, "hydrogen_bonds_accepted": 0, "angle_from_the_leaving_atom": 81}]}, "the products' complex"], "barrier_at_25_C_kJ_per_mol": {"ωB97M-V": 46.6, "PBE0-D3(BJ)": 40.6, "r²SCAN-D4": 33.7, "LC-ωPBE-D3(BJ)": 40.1, "ωB97M-V in C-PCM": 51.9}}, "net_reaction": {"about": "That bond's reaction with the neutral reagent, between separate molecules in the continuum with no explicit water, each at 1 mol/L but for water, which is pure. Against eight measured equilibria, ωB97M-V's net reactions are 28 kJ/mol (109%) too favourable for the four in which HF replaces a borate's OH, and 6 (47%) off on average for the rest.", "smiles": "F[Si](F)(F)N([SiH3])[SiH3] + O=P(O)(O)O >> O=P(O)(O)O[Si](F)(F)F + [SiH3]N[SiH3]", "free_energy_at_25_C_kJ_per_mol": {"ωB97M-V": -13.8, "PBE0-D3(BJ)": -12.5, "r²SCAN-D4": -17.3, "LC-ωPBE-D3(BJ)": -10.6, "CCSD(T)": -16.5, "ωB97M-V in C-PCM": -17.0}, "energy_without_thermal_terms_by_ωB97M-V_kJ_per_mol": -10.4}, "other_saddles_or_held_points": {"about": "These are the structures' own B3LYP-D4 energies, with no thermal terms, above the reactants' complex. None is on the paths above.", "list": [{"between": ["intermediate 7", "intermediate 5"], "is_a_saddle": true, "energy_kJ_per_mol": -7.2, "changing_bonds_ang": ["Si–O 2.93"]}, {"between": ["intermediate 5", "intermediate 3"], "is_a_saddle": true, "energy_kJ_per_mol": 12.5, "changing_bonds_ang": ["Si–O 2.78", "O–H 1.04", "O–H 1.51"]}]}, "starts_in_the_search": 10183, "series": ["Si–N(SiH₃)₂, with NH₂ or F on the centre, in which what changes is the number of F groups on the centre", "SiF₃ bound to N, in which what changes is the group that leaves", "SiF₃ bound to SiH₃ through a bridge, in which what changes is the bridge", "SiF₃–N(SiH₃)₂ with each etchant"], "structures_ang": {"the separate cluster": ["F -1.927 -1.935 0.408", "Si -1.650 -0.385 0.175", "F -2.467 0.034 -1.125", "F -2.358 0.335 1.406", "N -0.030 0.000 -0.006", "Si 1.137 -0.373 1.275", "Si 0.601 0.782 -1.466", "H 1.771 0.876 1.752", "H 2.174 -1.291 0.753", "H 0.373 -1.018 2.368", "H 2.046 0.982 -1.212", "H 0.401 -0.089 -2.646", "H -0.073 2.082 -1.682"], "the reactants' complex": ["F -0.057 -0.319 -1.960", "Si -0.576 -1.667 -1.301", "F -1.298 -2.420 -2.510", "F 0.692 -2.565 -0.957", "N -1.568 -1.467 0.036", "Si -1.417 -2.474 1.488", "Si -2.950 -0.358 -0.005", "O 1.703 2.191 1.831", "P 0.610 1.085 1.463", "O 1.388 -0.071 0.730", "O -0.286 1.842 0.433", "O -0.152 0.562 2.611", "O 2.865 0.670 -1.332", "O 0.948 2.649 -1.679", "H -1.803 -3.870 1.170", "H -2.370 -1.911 2.470", "H -0.035 -2.460 2.004", "H -2.878 0.379 -1.287", "H -2.906 0.562 1.147", "H -4.207 -1.143 0.050", "H 2.389 1.892 2.453", "H 1.979 0.202 -0.035", "H 0.182 2.202 -0.405", "H 3.783 0.917 -1.134", "H 2.922 -0.001 -2.032", "H 1.324 3.537 -1.580", "H 1.717 2.034 -1.671"], "saddle 1": ["F -0.701 -2.602 0.663", "Si 0.625 -2.112 1.429", "F 1.601 -3.343 1.063", "F 0.441 -2.290 2.998", "N 1.398 -0.725 0.875", "Si 1.391 0.830 1.714", "Si 2.398 -0.796 -0.583", "O -2.322 0.750 -0.140", "P -1.990 0.146 -1.453", "O -2.089 -1.431 -1.483", "O -2.960 0.580 -2.626", "O -0.572 0.467 -2.006", "O 0.350 2.843 -1.687", "O -1.123 -0.349 2.053", "H 2.749 1.384 1.464", "H 1.225 0.659 3.171", "H 0.421 1.793 1.153", "H 2.390 0.546 -1.201", "H 1.823 -1.801 -1.505", "H 3.794 -1.171 -0.252", "H -1.642 0.087 1.338", "H -0.209 3.506 -2.123", "H 0.344 3.089 -0.747", "H -0.225 1.419 -1.862", "H -3.910 0.545 -2.410", "H -1.651 -1.884 -0.734", "H -1.554 -0.144 2.893"], "intermediate 1": ["F -0.563 -1.650 0.496", "Si -0.082 -0.676 1.822", "F -0.407 -1.920 2.820", "F 0.128 0.354 3.136", "N 1.501 -0.419 1.191", "Si 2.530 0.794 1.933", "Si 2.065 -1.350 -0.184", "O -2.709 0.375 -0.717", "P -2.230 -0.113 -2.050", "O -1.641 -1.570 -1.951", "O -3.348 -0.214 -3.148", "O -1.211 0.828 -2.740", "O 0.274 2.241 -1.225", "O -1.426 0.350 1.375", "H 3.752 0.907 1.101", "H 2.947 0.427 3.308", "H 1.878 2.125 1.959", "H 1.892 -2.806 0.033", "H 3.514 -1.081 -0.345", "H 1.385 -0.965 -1.444", "H -1.983 0.337 0.455", "H 0.002 2.144 -0.297", "H 1.200 1.948 -1.249", "H -0.602 1.384 -2.119", "H -4.060 -0.855 -2.970", "H -1.204 -1.750 -1.084", "H -1.601 1.155 1.893"], "saddle 2": ["F -0.564 -1.697 0.485", "Si -0.122 -0.684 1.815", "F -0.443 -1.932 2.816", "F 0.112 0.339 3.142", "N 1.472 -0.435 1.193", "Si 2.489 0.790 1.926", "Si 2.054 -1.388 -0.157", "O -2.691 0.448 -0.696", "P -2.208 -0.062 -2.037", "O -1.646 -1.519 -1.908", "O -3.352 -0.140 -3.099", "O -1.191 0.870 -2.722", "O 0.376 2.219 -1.274", "O -1.451 0.308 1.358", "H 3.708 0.913 1.090", "H 2.919 0.439 3.301", "H 1.827 2.117 1.945", "H 1.897 -2.842 0.083", "H 3.503 -1.110 -0.312", "H 1.387 -1.036 -1.434", "H -2.066 0.353 0.315", "H 0.132 2.145 -0.336", "H 1.287 1.887 -1.327", "H -0.539 1.409 -2.112", "H -4.064 -0.781 -2.919", "H -1.213 -1.706 -1.034", "H -1.612 1.097 1.900"], "intermediate 2": ["F -0.537 -1.735 0.489", "Si -0.122 -0.686 1.824", "F -0.414 -1.946 2.823", "F 0.143 0.326 3.163", "N 1.474 -0.435 1.191", "Si 2.489 0.791 1.922", "Si 2.056 -1.392 -0.153", "O -2.748 0.519 -0.733", "P -2.203 -0.051 -2.050", "O -1.663 -1.495 -1.830", "O -3.336 -0.145 -3.113", "O -1.170 0.865 -2.712", "O 0.367 2.212 -1.281", "O -1.447 0.269 1.371", "H 3.701 0.927 1.077", "H 2.937 0.439 3.292", "H 1.823 2.116 1.954", "H 1.925 -2.847 0.098", "H 3.500 -1.098 -0.323", "H 1.380 -1.062 -1.431", "H -2.192 0.393 0.160", "H 0.133 2.108 -0.344", "H 1.285 1.902 -1.353", "H -0.511 1.419 -2.096", "H -4.055 -0.778 -2.934", "H -1.212 -1.656 -0.952", "H -1.602 1.041 1.938"], "saddle 3": ["F -1.203 2.908 -0.388", "Si -1.051 1.321 -0.954", "F -1.374 1.836 -2.466", "F -0.939 -0.278 -1.562", "N 0.645 1.199 -0.382", "Si 1.309 2.581 0.551", "Si 1.785 0.418 -1.529", "O -1.860 -1.363 1.421", "P -0.374 -1.690 1.728", "O -0.252 -2.166 3.215", "O 0.059 -2.952 0.961", "O 0.522 -0.479 1.505", "O -2.256 0.785 0.084", "O -0.569 -2.991 -1.470", "H 1.488 3.772 -0.304", "H 0.441 2.853 1.713", "H 2.633 2.131 1.040", "H 1.364 0.677 -2.920", "H 1.855 -1.031 -1.252", "H 3.109 1.038 -1.294", "H 0.536 0.243 0.612", "H -0.421 -1.491 3.898", "H -0.180 -2.997 -0.062", "H -2.644 1.467 0.655", "H -2.065 -0.510 0.893", "H -0.734 -2.043 -1.656", "H 0.179 -3.239 -2.038"], "intermediate 3": ["F 1.503 0.388 3.148", "Si 1.322 0.446 1.494", "F 0.165 1.601 1.626", "F 2.866 0.931 1.305", "N 1.137 0.606 -0.445", "Si 0.873 2.307 -1.034", "Si 2.437 -0.249 -1.385", "O -1.006 -2.493 0.032", "P -1.994 -1.547 -0.754", "O -3.150 -1.103 0.195", "O -2.781 -2.529 -1.707", "O -1.279 -0.427 -1.419", "O 0.875 -1.146 1.370", "O -2.693 1.020 1.584", "H -0.547 2.649 -0.845", "H 1.779 3.193 -0.280", "H 1.226 2.306 -2.471", "H 2.924 -1.398 -0.601", "H 3.509 0.737 -1.629", "H 1.820 -0.683 -2.654", "H -0.265 -2.006 0.494", "H -2.959 -0.266 0.753", "H -2.236 -2.977 -2.378", "H 0.238 0.130 -0.707", "H -1.748 1.259 1.584", "H 0.903 -1.639 2.206", "H -2.919 0.890 2.519"], "saddle 4": ["F 0.295 1.212 0.959", "Si 0.924 -0.317 1.251", "F 1.286 -1.948 1.250", "F 2.265 0.177 2.014", "N 1.494 -0.297 -0.577", "Si 1.894 1.369 -1.228", "Si 2.654 -1.644 -1.022", "O -2.686 -0.272 1.350", "P -2.472 -0.566 -0.181", "O -2.904 0.706 -0.971", "O -3.617 -1.559 -0.633", "O -1.096 -1.070 -0.439", "O -0.298 -0.547 2.388", "O -1.766 2.835 -0.088", "H 0.632 2.033 -1.589", "H 2.673 2.088 -0.205", "H 2.720 1.149 -2.433", "H 3.738 -1.658 -0.025", "H 3.192 -1.285 -2.350", "H 1.902 -2.906 -1.113", "H -1.822 -0.343 1.867", "H -2.480 1.580 -0.641", "H -3.492 -2.481 -0.345", "H 0.586 -0.555 -1.020", "H -0.298 -1.428 2.794", "H -1.016 2.451 0.404", "H -2.310 3.279 0.582"], "intermediate 4": ["F 2.409 -1.285 0.838", "Si 1.593 -0.326 -0.290", "F 1.079 -1.686 -1.140", "F 2.936 -0.141 -1.273", "N 0.531 0.759 -1.587", "Si -0.972 1.541 -0.933", "Si 0.242 -0.097 -3.165", "O 0.285 -1.699 2.919", "P -0.077 -0.331 2.229", "O 0.848 0.792 2.744", "O -1.518 -0.031 2.653", "O 0.069 -0.441 0.711", "O -3.413 -1.129 1.441", "O 1.966 1.164 0.583", "H -0.695 2.199 0.352", "H -1.353 2.559 -1.941", "H -2.028 0.516 -0.852", "H 1.494 -0.687 -3.663", "H -0.841 -1.077 -2.970", "H -0.216 0.956 -4.103", "H 1.148 -2.065 2.644", "H 1.172 1.537 -1.800", "H -3.379 -2.099 1.504", "H -2.304 -0.520 2.153", "H -3.319 -0.933 0.493", "H 1.442 1.112 1.911", "H 2.901 1.412 0.542"], "saddle 5": ["F 2.417 -1.294 0.822", "Si 1.590 -0.339 -0.297", "F 1.079 -1.692 -1.155", "F 2.932 -0.136 -1.277", "N 0.532 0.758 -1.582", "Si -0.978 1.529 -0.928", "Si 0.252 -0.079 -3.173", "O 0.246 -1.683 2.939", "P -0.076 -0.315 2.226", "O 0.865 0.795 2.720", "O -1.520 0.013 2.626", "O 0.075 -0.456 0.708", "O -3.417 -1.153 1.463", "O 1.969 1.157 0.588", "H -0.701 2.188 0.357", "H -1.365 2.546 -1.934", "H -2.026 0.497 -0.846", "H 1.506 -0.669 -3.667", "H -0.835 -1.057 -2.995", "H -0.195 0.987 -4.102", "H 1.109 -2.069 2.696", "H 1.171 1.541 -1.785", "H -3.341 -2.120 1.526", "H -2.301 -0.499 2.151", "H -3.360 -0.956 0.512", "H 1.468 1.105 1.845", "H 2.906 1.400 0.563"], "intermediate 5": ["F 1.649 0.142 -0.096", "Si 0.340 -0.884 -0.332", "F -0.972 -1.900 -0.562", "F 1.333 -2.219 -0.113", "N -0.061 -0.773 1.575", "Si -1.769 -1.231 2.004", "Si 1.183 -1.560 2.643", "O -0.703 0.484 -0.690", "P -0.727 1.955 -0.227", "O 0.315 2.773 -1.083", "O -0.505 2.173 1.223", "O -2.178 2.391 -0.719", "O 0.949 1.409 -3.298", "O 0.711 -0.955 -2.158", "H -1.886 -2.697 1.926", "H -1.952 -0.787 3.405", "H -2.706 -0.517 1.123", "H 2.531 -1.141 2.229", "H 0.893 -1.078 4.013", "H 0.978 -3.018 2.570", "H 1.451 -1.530 -2.415", "H 0.355 1.531 -4.058", "H -2.423 3.306 -0.495", "H 1.842 1.593 -3.635", "H -0.006 0.246 1.771", "H 0.540 2.360 -1.965", "H 0.821 -0.072 -2.634"], "saddle 6": ["F 0.553 1.966 0.476", "Si 0.263 0.502 1.164", "F 0.398 -1.157 1.091", "F 1.769 0.551 1.869", "N 1.717 -0.115 -1.290", "Si 1.301 1.123 -2.445", "Si 3.344 -0.442 -0.757", "O -1.300 -1.912 -0.966", "P -2.118 -0.663 -0.442", "O -3.205 -1.025 0.516", "O -2.786 -0.090 -1.745", "O -1.132 0.383 0.099", "O -0.652 0.805 2.539", "O -3.051 0.007 2.791", "H -0.161 1.353 -2.450", "H 2.032 2.358 -2.081", "H 1.698 0.751 -3.831", "H 4.213 -0.940 -1.860", "H 3.323 -1.474 0.302", "H 3.936 0.822 -0.261", "H -0.594 -2.194 -0.350", "H -3.189 -0.465 1.862", "H -2.175 0.207 -2.444", "H 1.166 -0.969 -1.413", "H -0.160 0.934 3.364", "H -2.074 0.352 2.770", "H -3.117 -0.668 3.491"], "the products' complex": ["F 1.110 0.452 -0.804", "Si 0.317 1.906 -0.443", "F 1.011 2.574 -1.772", "F -0.422 3.375 -0.102", "N 0.602 -0.928 1.723", "Si 2.024 -1.823 0.993", "Si 0.112 -1.299 3.439", "O -1.186 -0.662 -2.455", "P -1.747 -0.211 -1.068", "O -3.285 0.139 -1.247", "O -1.503 -1.246 -0.031", "O -1.197 1.208 -0.737", "O -0.491 1.257 -4.056", "O 0.975 1.806 1.087", "H 2.296 -2.935 1.929", "H 1.605 -2.322 -0.326", "H 3.149 -0.875 0.946", "H -0.344 -2.701 3.439", "H 1.319 -1.101 4.264", "H -0.965 -0.348 3.773", "H -0.945 0.074 -3.117", "H 0.794 0.101 1.636", "H -3.855 -0.627 -1.438", "H -0.233 -1.078 1.088", "H -0.014 0.940 -4.840", "H 0.150 1.811 -3.577", "H 0.720 2.516 1.696"], "saddle 7": ["F -2.431 0.027 -1.215", "Si -2.553 -1.281 -0.303", "F -3.326 -0.977 1.058", "F -3.728 -2.036 -1.132", "N -1.298 -2.410 -0.277", "Si -0.195 -2.651 1.076", "Si -1.089 -3.505 -1.644", "O 0.749 0.688 -0.869", "P 0.020 1.065 0.494", "O -0.670 2.416 0.155", "O 1.137 1.278 1.574", "O -0.944 0.046 0.975", "O 2.983 3.053 0.953", "O 0.916 4.351 -0.363", "H -0.842 -2.346 2.367", "H 1.080 -1.917 0.916", "H 0.127 -4.103 1.044", "H -1.542 -2.825 -2.879", "H -1.847 -4.766 -1.463", "H 0.356 -3.818 -1.746", "H 1.322 -0.098 -0.830", "H -0.053 3.205 -0.093", "H 1.866 1.938 1.348", "H 3.397 3.497 1.711", "H 3.719 2.699 0.427", "H 1.755 4.012 0.026", "H 1.093 4.458 -1.311"], "intermediate 6": ["F 1.761 -1.554 -0.898", "Si 0.441 -1.357 0.186", "F 0.214 -2.971 0.143", "F -0.966 -1.225 1.161", "N 1.427 -0.555 1.355", "Si 3.168 -0.543 1.162", "Si 0.667 0.310 2.676", "O 0.977 1.611 -1.511", "P 0.016 0.522 -2.134", "O -1.173 1.081 -2.824", "O 0.948 -0.228 -3.152", "O -0.390 -0.451 -0.996", "O -3.136 0.332 0.647", "O -3.473 0.863 -1.762", "H 3.623 0.323 0.047", "H 3.711 -1.909 0.971", "H 3.748 -0.003 2.416", "H -0.384 1.236 2.190", "H 1.716 1.128 3.333", "H 0.084 -0.589 3.701", "H 0.583 2.179 -0.825", "H -2.553 0.940 -2.221", "H 1.592 -0.820 -2.709", "H -2.336 -0.219 0.801", "H -2.990 1.147 1.156", "H -3.320 0.626 -0.734", "H -3.956 0.127 -2.178"], "saddle 8": ["F -0.613 1.189 0.417", "Si 0.903 0.677 -0.193", "F 1.427 2.212 -0.070", "F 2.418 0.208 -0.747", "N 0.982 -0.507 1.167", "Si 0.611 0.218 2.779", "Si 2.354 -1.675 1.168", "O -0.788 -0.931 -3.641", "P -1.153 -0.176 -2.306", "O -1.832 1.141 -2.775", "O -1.984 -1.069 -1.456", "O 0.217 0.185 -1.641", "O -0.941 -2.082 0.675", "O -2.281 2.891 -0.965", "H 0.936 1.657 2.761", "H -0.810 -0.016 3.102", "H 1.480 -0.478 3.754", "H 2.377 -2.398 -0.117", "H 3.631 -0.996 1.464", "H 2.043 -2.631 2.256", "H -0.270 -0.422 -4.291", "H -2.028 1.867 -2.069", "H -1.599 -2.108 1.391", "H -0.055 -1.305 0.943", "H -1.415 -1.736 -0.156", "H -1.703 2.528 -0.264", "H -1.904 3.758 -1.186"], "intermediate 7": ["F 1.543 -0.758 -2.955", "Si 0.977 0.207 -1.783", "F 0.374 1.295 -2.874", "F 1.985 1.310 -1.147", "N 1.729 -1.093 -0.491", "Si 0.678 -2.571 -0.290", "Si 2.192 -0.365 1.117", "O -2.089 1.839 -0.990", "P -2.014 0.294 -1.262", "O -2.561 -0.059 -2.583", "O -2.727 -0.466 -0.099", "O -0.484 -0.100 -1.063", "O -1.849 0.162 2.234", "O -0.900 2.580 1.239", "H 1.594 -3.667 0.087", "H 0.005 -2.859 -1.569", "H -0.265 -2.281 0.805", "H 3.517 0.261 0.970", "H 1.135 0.588 1.493", "H 2.244 -1.489 2.078", "H -1.643 2.165 -0.146", "H -1.179 3.425 1.628", "H 0.065 2.641 1.145", "H -2.386 -0.261 0.847", "H -1.115 -0.416 2.497", "H 2.611 -1.413 -0.920", "H -1.435 1.032 2.032"], "saddle 9": ["F 1.198 1.792 0.151", "Si 0.011 1.741 -0.912", "F 0.426 1.744 -2.448", "F -0.482 3.273 -0.785", "N 0.902 -0.557 -1.120", "Si 2.666 -0.552 -0.986", "Si 0.170 -1.359 -2.513", "O -2.223 1.444 1.758", "P -2.567 0.676 0.436", "O -3.838 1.124 -0.152", "O -2.530 -0.863 0.700", "O -1.324 0.922 -0.530", "O -0.176 -1.574 1.475", "O 0.032 0.753 2.918", "H 3.232 -1.810 -1.535", "H 3.028 -0.433 0.442", "H 3.205 0.584 -1.766", "H -1.200 -0.854 -2.742", "H 1.029 -1.065 -3.684", "H 0.121 -2.825 -2.294", "H -1.375 1.185 2.243", "H 0.051 0.782 3.889", "H 0.766 1.319 2.625", "H -1.632 -1.230 1.020", "H 0.031 -0.858 2.120", "H 0.506 -0.941 -0.245", "H -0.028 -2.416 1.933"]}, "run_times": ["search by a learned potential (OrbMol-v2) plus a model of solvation (27 atoms): 1,253 s on 32 vCPUs (Intel Xeon).", "convergence of saddles, with the descents to their ends, by B3LYP-D4 in C-PCM water, in PySCF, 15 runs (27 atoms): 375 to 2,449 s each on 16 vCPUs (AMD EPYC, Intel Xeon).", "relaxation of the lowest candidates by B3LYP-D4 in C-PCM water, in PySCF, 12 runs (27 atoms): 172 to 623 s each on 16 vCPUs (AMD EPYC, Intel Xeon).", "vibrations by B3LYP-D4 in C-PCM water, in PySCF, 19 runs (27 atoms): 521 to 1,184 s each on 32 vCPUs (AMD EPYC, Intel Xeon).", "def2-TZVPD single points in PySCF, in four functionals in SMD water, and in ωB97M-V also in C-PCM and a vacuum, 23 runs (27 atoms): 457 to 1,481 s each on 8 vCPUs (AMD EPYC, Intel Xeon).", "search by a learned potential (OrbMol-v2) plus a model of solvation, 3 runs (11 to 14 atoms): 78 to 445 s each on 16 vCPUs (AMD EPYC, Intel Xeon).", "relaxation of the lowest candidates by B3LYP-D4 in C-PCM water, in PySCF, 5 runs (8 to 14 atoms): 53 to 437 s each on 4 vCPUs (AMD EPYC).", "vibrations by B3LYP-D4 in C-PCM water, in PySCF, 3 runs (11 to 14 atoms): 85 to 154 s each on 16 vCPUs (AMD EPYC, Intel Xeon).", "search by a learned potential (OrbMol-v2) plus a model of solvation, 2 runs (8 to 10 atoms): 133 to 161 s each on 4 vCPUs (AMD EPYC).", "vibrations by B3LYP-D4 in C-PCM water, in PySCF, 2 runs (8 to 10 atoms): 79 to 86 s each on 4 vCPUs (AMD EPYC).", "def2-TZVPD single points in PySCF, in four functionals in SMD water, and in ωB97M-V also in C-PCM and a vacuum, 5 runs (8 to 14 atoms): 84 to 221 s each on 4 vCPUs (AMD EPYC, Intel Xeon)."]}